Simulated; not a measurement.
{"formula": "Fe", "space_group": "Fm-3m", "property": "plasma frequency and Fermi velocity", "method": {"name": "r²SCAN", "program": "The DFT code and BoltzTraP2 26.3.1", "known_error": "In our tests on 28 metals, its plasma frequencies missed the measured ones by 13% in the median and were mostly too high, most of all in the magnets Fe and FeSn, at 1.7 and 2.6 times the measured."}, "notes": ["BoltzTraP2 interpolated the bands from 455 irreducible k-points. The sums over the Fermi surface are at 300 K, without spin–orbit coupling. The plasma frequency is Drude's, unscreened. All electrons are taken to have one mean free path λ, which isn't calculated. Correlations that make electrons heavier are left out.", "These are the figures of the magnetic order that is given, and can change much with that order.", "The remaining notes are on the crystal's structure and ground state.", "A real form can lie above another if it is made at high pressure or temperature. DFT can also misrank two forms, as r²SCAN puts rutile above anatase, and hcp Co above bcc.", "r²SCAN can give a metal moments that are too large, or that the real one lacks, and can choose the wrong order."], "caution": "The crystal's structure or ground state is in some doubt; see the notes after the results.", "values": {"plasma_frequency_eV": 7.41, "rms_fermi_velocity_1e5_m_per_s": 5.81, "resistivity_times_mean_free_path_1e-16_ohm_m2": 6.4, "spin_polarisation_of_current_percent": 42}, "measured": ["Measured on Fe (Im-3m): plasma energy 4.09 eV (by Drude fit to optical constants).", "Measured on Fe (Im-3m): plasma energy 4.09 eV (Drude fit by eye to infrared optical constants)."], "structure": {"cell": {"a": 3.649}, "sites": [["Fe", "4a", 0, 0, 0]], "relaxed_in": "r²SCAN", "starting_structure": "a measured one from the Crystallography Open Database"}, "ground_state": {"method": "r²SCAN", "program": "dft", "energy_above_hull_meV_per_atom": 102, "magnetic_order": "ferromagnetic"}, "notes_on_the_results": {"notes": ["The mean plasma frequency is 6.25 eV for the majority spin and 3.98 eV for the minority spin, which add in squares. In these sums the two spins have 0.13 and 0.62 states per eV and atom, with root-mean-square velocities of 11.8 and 3.43 × 10⁵ m/s. With one relaxation time, the current's spin polarisation is 42%, in favour of the majority spin.", "The remaining notes are on the crystal's structure and ground state.", "Another structure of this formula, a measured one (COD 9006587) in space group Im-3m, lies 102 meV per atom below the crystal."]}, "run_times": {"this_property": ["r²SCAN single point with band energies, 3 runs (1 atom, 26×26×26 k-mesh, spin-polarised): from 5 s (bands at 195 k-points) to 6 s (bands at 455 k-points) on 4 vCPUs (AMD EPYC), summing to 16 s.", "BoltzTraP2, band interpolation and Boltzmann transport, 2 runs (1 atom, 4 bands): 9 s (195 irreducible k-points) and 12 s (455 irreducible k-points) on 4 vCPUs (AMD EPYC).", "Together these used 2.5 vCPU-minutes."]}}